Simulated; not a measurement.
{"conductor": "Ta (bcc)", "boundary": "Σ33 (554)[1-10] symmetric tilt boundary", "disorientation_deg": 59.0, "series": ["The resistance of grain boundaries in Ta (bcc): symmetric tilt about [1-10]", "The resistance of the Σ33 (554)[1-10] symmetric tilt boundary in cubic conductors"], "method": "Landauer transmission at zero bias between two semi-infinite perfect crystals, from plane-wave PAW DFT in our DFT code, in r²SCAN, PBEsol, LAK (the meta-GGA of Lebeda, Aschebrock and Kümmel) and PBEsol+SOC (with spin–orbit coupling), all on one structure. The junction's potential comes from a slab of 119 atoms, with about 15 Å or more of each crystal, k-points that span 38 Å or more, a Gaussian smearing of 0.1 eV and no search for lower electronic states. Each crystal's potential comes from a bulk run of its own. The plane waves fade out smoothly around 330 eV in r²SCAN, 300 eV in PBEsol, 570 eV in LAK and 300 eV in PBEsol+SOC. The conductance per area, G, is averaged over the electrons' energies at 300 K, with the atoms at rest, and is summed over 190 inequivalent k-points in r²SCAN, which the program refined. With G₁ and G₂ the perfect crystals' ballistic conductances, the specific resistance is 1/G − (1/G₁ + 1/G₂)/2, a formula that takes the arriving electrons' directions to be randomised. 1 fΩ m² is 10⁻¹⁵ Ω m². In r²SCAN, PBEsol, LAK and PBEsol+SOC we left out the program's second self-consistent run, at 300 K and on refined k-points.", "structure_found_by": "The clean boundary is flat, ordered and at 0 K. 4,412 trials on interatomic potentials, ranked by the learned potential PET-MAD, proposed its forms. r²SCAN relaxed the best in a periodic bicrystal, whose boundaries are about 13 Å apart, and this is the lowest that ended soundly, or the simplest that ties with it. It was then set between two perfect crystals at r²SCAN's lattice, which were held at the offset of that bicrystal's grains, and r²SCAN relaxed the 18 Å between them again, in a slab with about 7 Å or more of each.", "tests": "On 15 ordered grain boundaries in 11 conductors, 25 Å of each crystal in the slab changed the resistance by at most 0.5%. Relaxing a region about 10 Å thicker around each of those boundaries changed its resistance by at most 2%. As a second code, SIESTA with TBtrans repeated 200 of our smaller ordered boundaries in PBEsol, on the same structures and by the same formula. Of those, 95 had a guest, and 183 were drawn at random. It gave no result on 2 more. Our DFT code's whole resistance differed from SIESTA's by a median 1.3%, and by at most 20%.", "lab_check": "This method missed its lab check. As a share of what measured polycrystals show for each boundary crossed, which is itself uncertain by up to twofold, the median resistance of clean coincidence boundaries was about 90% in Al, 20% in Cu and 20% in Ni. Against less certain measurements it was about 50% in Au and 80% in Mo. Aluminium's coherent twin resisted 9 times as much as in its one measurement, in each of two programs. Earlier studies by this method missed too, as real boundaries in bulk metals resisted more than the calculated ones.", "results": {"r²SCAN": {"specific_resistance_fOhm_m2": 0.65, "conductance_per_fOhm_m2": 0.8114, "perfect_crystal's_ballistic_conductance_per_fOhm_m2": 1.72, "percent_of_channels_reflected": 52.7, "program's_estimate_of_the_k_sum's_error_in_the_conductance_percent": 0.7}, "PBEsol": {"specific_resistance_fOhm_m2": 0.612, "conductance_per_fOhm_m2": 0.8499, "perfect_crystal's_ballistic_conductance_per_fOhm_m2": 1.77, "percent_of_channels_reflected": 52.0, "program's_estimate_of_the_k_sum's_error_in_the_conductance_percent": 0.5}, "LAK": {"specific_resistance_fOhm_m2": 0.709, "conductance_per_fOhm_m2": 0.7568, "perfect_crystal's_ballistic_conductance_per_fOhm_m2": 1.63, "percent_of_channels_reflected": 53.7, "program's_estimate_of_the_k_sum's_error_in_the_conductance_percent": 0.7}, "PBEsol+SOC": {"specific_resistance_fOhm_m2": 0.624, "conductance_per_fOhm_m2": 0.8389, "perfect_crystal's_ballistic_conductance_per_fOhm_m2": 1.76, "percent_of_channels_reflected": 52.3, "program's_estimate_of_the_k_sum's_error_in_the_conductance_percent": 0.6}}, "range_across_methods_as_percent_of_their_mean": 15.1, "resistivity_that_one_such_boundary_across_a_line_every_10_nm_would_add_uOhm_cm": {"r²SCAN": 6.5, "PBEsol": 6.12, "LAK": 7.09, "PBEsol+SOC": 6.24}, "copper_calculated_likewise": {"boundary": "Σ5 (210)[001] symmetric tilt boundary", "specific_resistance_fOhm_m2": {"r²SCAN": 0.142, "PBEsol": 0.14, "LAK": 0.146}, "this_boundary's_over_that": {"r²SCAN": 4.6, "PBEsol": 4.4, "LAK": 4.9}}, "the_boundary": {"about": "In r²SCAN, for the clean boundary in the periodic bicrystal. A bond joins atoms within 3.99 Å. An atom is disturbed if its neighbours lie, as a root mean square, over a tenth of the shortest bond from their places in either grain.", "lattice_constants_A": [3.305, 3.305, 3.305], "energy_J_m2": 1.503, "excess_volume_A3_per_A2": 0.12, "repeat's_area_A2": 44.4, "the_boundary's_plane_is": "no mirror or glide plane", "disturbed_atoms_per_nm2": 31.6, "net_bonds_missing_per_nm2": 4.5, "shortest_distances_A": {"bicrystal": {"Ta–Ta": 2.52}, "bulk": {"Ta–Ta": 2.86}}}, "its_electrons": {"method": "r²SCAN", "percent_reflected_at_0.15_eV_below_the_Fermi_level_at_it_and_0.15_eV_above": [55, 53, 51], "least_and_most_Bader_charge_e": {"between_the_crystals": {"Ta": [-0.33, 0.23]}, "in_the_lower_crystal": {"Ta": 0.0}}}, "structure": {"repeat_in_the_plane_A": [[4.6737, 0.0, 0.0], [2.3369, 9.4924, 0.0]], "lower_crystal": {"fills_the_heights_below_A": 3.585, "vectors_A": [[-4.6737, 0.0, 0.0], [-2.3369, -9.4924, 0.0], [2.3369, 4.0271, 0.4068]], "atoms_A": [["Ta", 1.168, 0.888, 6.229]]}, "atoms_between_A": [["Ta", 3.505, 5.191, 3.789], ["Ta", 5.842, 9.235, 4.188], ["Ta", 1.168, 3.769, 4.612], ["Ta", 3.505, 7.794, 4.999], ["Ta", 3.505, 2.341, 5.419], ["Ta", 5.842, 6.345, 5.834], ["Ta", 1.168, 0.919, 6.225], ["Ta", 3.505, 4.895, 6.692], ["Ta", 5.842, 8.971, 7.012], ["Ta", 1.168, 3.48, 7.488], ["Ta", 3.505, 7.523, 7.775], ["Ta", 3.505, 2.07, 8.286], ["Ta", 5.842, 6.05, 8.673], ["Ta", 1.168, 0.629, 9.043], ["Ta", 3.505, 4.606, 9.623], ["Ta", 5.842, 8.719, 9.856], ["Ta", 1.168, 3.133, 10.311], ["Ta", 3.505, 7.269, 10.419], ["Ta", 3.505, 1.782, 11.291], ["Ta", 5.842, 5.68, 11.483], ["Ta", 1.168, 0.213, 11.779], ["Ta", 3.505, 6.742, 12.886], ["Ta", 5.842, 8.315, 12.952], ["Ta", 1.168, 2.713, 12.973], ["Ta", 3.505, 4.064, 13.452], ["Ta", 3.505, 9.475, 14.371], ["Ta", 5.842, 5.458, 14.398], ["Ta", 3.505, 1.49, 14.655], ["Ta", 3.505, 6.864, 15.471], ["Ta", 1.168, 2.871, 15.692], ["Ta", 5.842, 8.359, 16.093], ["Ta", 3.505, 4.276, 16.472], ["Ta", 1.168, 0.291, 17.009], ["Ta", 5.842, 5.726, 17.322], ["Ta", 3.505, 1.745, 17.71], ["Ta", 3.505, 7.178, 18.182], ["Ta", 1.168, 3.15, 18.525], ["Ta", 5.842, 8.618, 18.964], ["Ta", 3.505, 4.582, 19.33], ["Ta", 1.168, 0.576, 19.778], ["Ta", 5.842, 6.013, 20.173], ["Ta", 3.505, 2.005, 20.584], ["Ta", 3.505, 7.463, 20.99], ["Ta", 1.168, 3.434, 21.403], ["Ta", 5.842, 8.891, 21.815]], "upper_crystal": {"fills_the_heights_above_A": 22.006, "vectors_A": [[4.6737, 0.0, 0.0], [2.3369, 9.4924, 0.0], [-2.3369, -4.0271, 0.4068]], "atoms_A": [["Ta", 5.842, 8.605, 18.955]]}}, "run_times": ["r²SCAN relaxation between two leads, in our DFT code (79 atoms): 14 s on one H100.", "r²SCAN transmission in our DFT code (119 atoms): 85 s on one H100.", "PBEsol transmission in our DFT code (119 atoms): 111 s on one H100.", "LAK transmission in our DFT code (119 atoms): 93 s on one H100.", "PBEsol+SOC transmission in our DFT code (119 atoms): 607 s on one H100."]}